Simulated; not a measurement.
{"formula": "YScAs", "space_group": "I4/mmm", "property": "relaxed structure and formation energy", "method": {"name": "r²SCAN", "program": "dft", "known_error": "On compounds other than oxides and halides in our tests, it missed measured formation enthalpies by 0.06 eV per atom and volumes by 1.6% on average. Its competing phases and elements may have used any of our builds. Put on one zero, their energies agreed within 0.13 meV per atom in nine of ten, but about one magnetic run in fifty ended in another state."}, "notes": ["A learned potential took the relaxation's first steps, and DFT finished it. No distortion of lower symmetry was looked for, except any that an order of spins or orbitals brings, so the crystal may be unstable against one.", "The hull is built from a list of measured and predicted phases of these elements, in the same method. Most of those were relaxed by a learned potential and then loosely by DFT, which in a few left the potential's cell as it was.", "In our tests the cohesive energies of 22 transition metals missed by 0.4 eV per atom on average, and a compound carries its elements' errors in proportion.", "The states at the Fermi level are averaged over about 0.1 eV.", "r²SCAN can give a metal moments that are too large, or that the real one lacks, and can choose the wrong order."], "values": {"formation_energy_eV_per_atom": -1.164, "energy_above_hull_meV_per_atom": 47, "cohesive_energy_eV_per_atom": 4.84, "band_gap_eV": 0.0, "states_at_fermi_level_per_eV_per_atom": 0.87, "unenhanced_sommerfeld_coefficient_mJ_per_K2_per_mol_of_atoms": 2.06, "density_g_per_cm3": 5.16, "volume_Å3_per_atom": 22.4, "magnetic_order": "ferromagnetic", "kind_of_order_is_decided_in_this_method": true, "net_moment_μB_per_formula_unit": 1.3, "dimensions_of_bonding": 3, "is_polar": false, "nearest_neighbours_Å": {"Sc–As": 2.9, "Y–As": 3.02}, "neighbours": {"Y": "5 As (4 at 3.02 and 1 at 3.03 Å), 4 Sc at 3.49 Å and 4 Y at 3.69 Å", "Sc": "4 As at 2.90 Å, 4 Sc at 2.92 Å and 4 Y at 3.49 Å", "As": "4 Sc at 2.90 Å and 5 Y (4 at 3.02 and 1 at 3.03 Å)"}, "lowest_mixture_of_other_formulas": [{"formula": "YAs", "space_group": "Fm-3m", "share_of_atoms": 0.667, "formation_energy_eV_per_atom": -1.816, "structure_is_from": "the Materials Project"}, {"formula": "Sc", "share_of_atoms": 0.333}], "energy_above_that_mixture_meV_per_atom": 47}, "structure": {"cell": {"a": 4.133, "c": 15.734}, "sites": [["Y", "4e", 0, 0, 0.1784], ["Sc", "4c", 0, 0.5, 0], ["As", "4e", 0, 0, 0.3711]], "relaxed_in": "r²SCAN", "before_relaxation": {"source": "a calculated one from the Alexandria database", "space_group": "I4/mmm", "cell": {"a": 4.156, "c": 15.613}, "sites": [["Y", "4e", 0, 0, 0.1781], ["Sc", "4c", 0, 0.5, 0], ["As", "4e", 0, 0, 0.371]]}}, "notes_on_the_results": {"notes": ["Through its 5 As, Y shares edges with 8 Y and 4 Sc, and corners with 4 Y (Y–As–Y 150°) and 12 Sc. Through its 4 As, Sc shares edges with 4 Y and 6 Sc, and corners with 12 Y.", "The formation energy is relative to hcp Y (ferromagnetic in r²SCAN, unlike the real metal; the moments lower that metal by about 40 meV per Y atom), hcp Sc (ferromagnetic in r²SCAN, unlike the real metal; the moments lower that metal by about 40 meV per Sc atom) and black As (not its usual form).", "Another structure of this formula, one from Alexandria in space group P4/nmm, lies 19 meV per atom below the crystal. That structure has a formation energy of −1.182 eV per atom and 22.3 Å³ per atom, and is listed with 6 atoms in its primitive cell. On its own mesh of k-points, that structure's gap is zero in r²SCAN (a full calculation may find another magnetic order, and a gap that differs by about 1 eV)."]}, "run_times": {"relaxation_and_ground_state": ["The learned potential PET-MAD, first guess at the structure, which DFT may not use (6 atoms): 12 s on 4 vCPUs (AMD EPYC).", "r²SCAN single point, 12 runs: from 6 s (6 atoms, 64 k-points, spin-polarised) to 45 s (12 atoms, 144 k-points, spin-polarised, light settings) on 4 vCPUs (AMD EPYC), summing to 3.4 min.", "r²SCAN single point, 5 runs (12 atoms, spin-polarised): from 12 s (144 k-points, light settings) to 27 s (420 k-points) on 16 vCPUs (AMD EPYC), summing to 98 s.", "r²SCAN relaxation, 3 runs (spin-polarised): from 14 s (12 atoms, 243 k-points, 4 steps) to 47 s (12 atoms, 160 k-points, 5 steps) on 16 vCPUs (AMD EPYC), summing to 76 s.", "r²SCAN single point (6 atoms, 243 k-points, spin-polarised, light settings): 54 s on 4 vCPUs (AMD EPYC).", "r²SCAN single point with band energies (6 atoms, 784 k-points, bands at 172 k-points, spin-polarised): 22 s on 16 vCPUs (AMD EPYC).", "Together these used 70 vCPU-minutes."]}}